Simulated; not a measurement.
{"formula": "ZrCuP", "space_group": "P4/nmm", "property": "electric field gradients and quadrupole couplings", "method": {"name": "r²SCAN", "program": "dft", "known_error": "In our tests on 74 crystals, 83 quadrupole couplings of various elements lay typically 10% from the measured ones, and within 25% four times in five, though small ones can be far off."}, "notes": ["The gradients are for atoms at rest. Vzz is the tensor's principal value of largest size. A coupling is the size of eQVzz/h, for the isotope's tabulated quadrupole moment Q (Stone, IAEA, INDC(NDS)-0833, 2021)."], "caution": "Some of these results are doubtful; see the notes after them.", "structure": {"origin_choice": 2, "cell": {"a": 3.648, "c": 6.703}, "sites": [["Zr", "2c", 0.25, 0.25, 0.3581], ["Cu", "2a", 0.75, 0.25, 0], ["P", "2c", 0.25, 0.25, 0.763]], "relaxed_in": "r²SCAN", "starting_structure": "a calculated one from the Alexandria database"}, "values": {"sites": {"Zr": {"Vzz_1e21_V_per_m2": 0.16, "asymmetry": 0.0, "isotope": "91Zr", "quadrupole_coupling_size_MHz": 0.663, "highest_NQR_line_MHz": 0.199}, "Cu": {"Vzz_1e21_V_per_m2": 0.38, "asymmetry": 0.0, "Vzz_axis": "along c", "isotope": "63Cu", "quadrupole_coupling_size_MHz": 2.02, "highest_NQR_line_MHz": 1.01}, "P": {"Vzz_1e21_V_per_m2": 3.3, "asymmetry": 0.0}}}, "ground_state": {"method": "r²SCAN", "program": "dft", "energy_above_hull_meV_per_atom": 118, "magnetic_order": "none"}, "notes_on_the_results": {"notes": ["By Löwdin's projections, Cu's d orbitals hold 9.71 electrons, and dxy + dx²−y² − (dxz + dyz)/2 − dz² is +0.04, with z along the axis of Vzz. These counts move charge from anions to cations, so they compare only between sites with like neighbours, and to about 0.03 electron. A positive imbalance makes Vzz more positive, but uneven p orbitals, which aren't counted, often outweigh it.", "At Zr and P, a coarser mesh of k-points may change the gradient by up to a quarter, or by 0.04 × 10²¹ V/m² where it is small."]}, "run_times": {"this_property": ["r²SCAN single point with electric field gradients (6 atoms, 4,332 k-points): 7 s on 16 vCPUs (AMD EPYC).", "r²SCAN single point with electric field gradients (6 atoms, 2,028 k-points): 8 s on 4 vCPUs (AMD EPYC).", "r²SCAN single point (6 atoms, 968 k-points): 7 s on 4 vCPUs (AMD EPYC).", "Together these used 2.9 vCPU-minutes."]}}